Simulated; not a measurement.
{"formula": "RbLiPuTe3", "space_group": "Cmcm", "property": "magnetic ground state among collinear orders", "method": {"name": "r²SCAN+rVV10", "program": "our DFT code", "known_error": "On compounds of Ce, Yb and the actinides in our tests, it told rightly whether a magnet has a net moment or is an antiferromagnet in 29 of 41, and gave moments to 30 of 43 that have no magnetic order."}, "notes": ["The moments are spins alone, and a site's is that within a sphere whose radius is about 0.4 of its atom's shortest bond.", "A label such as Te1 counts that element's sites, in the structure's order.", "The values with spin–orbit coupling rest on a further run, with no atom moved and the spins started along c. All the others leave it out. A small change in an actinide's spin doesn't show that the coupling matters little.", "A partly filled 5f shell has several states in r²SCAN, and a calculation can end in one that is up to 0.1 eV per atom above the lowest, with another gap and another ranking of the magnetic orders.", "The moments on plutonium are the spins alone, without the orbital moment, which opposes the spin and is usually as large or larger. The real moments on plutonium, and their order, may be quite different, or they may vanish. With five 5f electrons plutonium's real moment is about 1 μB at most, and with six it is zero, so a larger spin here doesn't mean a larger real moment.", "The ground state's band edges weren't searched for again with spin–orbit coupling, so its gap with that may be too wide. The ground state's two gaps alone don't show whether spin–orbit coupling has inverted the bands."], "caution": "Some of these results are doubtful; see the notes after them.", "structure": {"cell": {"a": 4.554, "b": 15.359, "c": 11.657}, "sites": [["Rb", "4c", 0, 0.2539, 0.25], ["Li", "4c", 0, 0.5385, 0.25], ["Pu", "4a", 0, 0, 0], ["Te", "4c", 0, 0.9392, 0.25], ["Te", "8f", 0, 0.3713, 0.5478]], "relaxed_in": "r²SCAN+rVV10", "starting_structure": "a calculated one from the Open Quantum Materials Database"}, "values": {"magnetic_order": "antiferromagnetic", "kind_of_order_is_decided_in_this_method": true, "net_moment_μB_per_formula_unit": 0.0, "site_moments_μB": {"Pu": [4.51, -4.51], "Te1": [0.11, -0.11], "Te2": [0.13, -0.13]}, "with_spin_orbit": {"sizes_of_spin_moments_μB": {"Pu": 4.29}}, "without_it_on_the_same_k_points": {"sizes_of_spin_moments_μB": {"Pu": 4.51}}, "list_of_orders": [{"order": "the ground state's order (spins opposed in none of the Pu–Pu pairs at 4.55 Å, none at 5.83 Å and all at 8.01 Å)", "energy_meV_per_magnetic_atom": -4.3}, {"order": "spins opposed in none of the Pu–Pu pairs at 4.55 Å, half at 5.83 Å and all at 8.01 Å", "energy_meV_per_magnetic_atom": -1.6}, {"order": "parallel spins", "energy_meV_per_magnetic_atom": 0}, {"order": "spins opposed in none of the Pu–Pu pairs at 4.55 Å, half at 5.83 Å and none at 8.01 Å", "energy_meV_per_magnetic_atom": 2.5}, {"order": "spins opposed in all of the Pu–Pu pairs at 4.55 Å, all at 5.83 Å and half at 8.01 Å", "energy_meV_per_magnetic_atom": 14.5}]}, "ground_state": {"method": "r²SCAN+rVV10", "program": "our DFT code", "energy_above_hull_meV_per_atom": 49}, "repeats": [{"of": "relaxation and ground state", "report": ["VASP relaxed RbLiPuTe₃ again in r²SCAN+rVV10, from our DFT code's structure but with its own starting spins, with VASP's own PAW files and energies of the elements. Our DFT code's values are in brackets.", "It has space group Cmcm, with a = 4.551 Å (4.554 Å), b = 15.397 Å (15.359 Å), c = 11.668 Å (11.657 Å), and no atom shifted by more than 0.013 Å within the cell.", "Formation energy: −1.225 eV per atom (−1.222).", "Volume: 34.07 Å³ per atom (33.97).", "Gap: 0.22 eV (0.21).", "Net moment: 0.00 μB per formula unit (0.00).", "Largest site moment: 4.48 μB (4.51).", "Magnetism: antiferromagnetic, with no net moment. Spins are parallel out to 7.40 Å, and opposed in all of the Pu–Pu pairs at 8.03 Å and in none at 9.10 Å. The spins form alternating (010) layers, 7.7 Å apart. The pairs that Te bridges at over 140° are Pu–Te–Pu at 5.83 Å (145°), all parallel. The moments within atomic spheres, whose radii are about 0.4 of each atom's shortest bond and so grow with it, are Pu ±4.48, Te1 ±0.11, Te2 ±0.12 μB.", "This is the lowest state found from nine collinear starts. On the structure relaxed from parallel spins, rougher runs with fewer k-points give the states these energies in meV per Pu, by the share of Pu–Pu pairs that are opposed: this order (none at 4.55 Å, none at 5.83 Å and all at 8.03 Å), −5.2; none at 4.55 Å, half at 5.83 Å and all at 8.03 Å, −0.7; parallel, 0; none at 4.55 Å, half at 5.83 Å and none at 8.03 Å, +3.3; none at 4.55 Å, all at 5.83 Å and all at 8.03 Å, +32. With the full k-points, and relaxed only where that promised a gain, this state lies 4.0 meV per Pu below parallel spins. Relaxing this order promised next to no gain, so its structure is the one to which the parallel start relaxed. The list leaves out further states, from +6.1 up."], "run_times": {"this_calculation": ["VASP, r²SCAN+rVV10 single point (12 atoms, 12 k-points, spin-polarised, light settings): 18 min on 4 vCPUs (AMD EPYC).", "VASP, r²SCAN+rVV10 single point, 16 runs (spin-polarised): from 5.6 min (12 atoms, 30 k-points, light settings) to 54 min (24 atoms, 40 k-points) on 16 vCPUs, summing to 5.2 h.", "The learned potential PET-OMat, finite-difference Hessian to precondition DFT's relaxation (12 atoms): 12 s on 4 vCPUs (AMD EPYC).", "VASP, r²SCAN+rVV10 relaxation (12 atoms, 24 k-points, spin-polarised, 3 steps): 35 min on 16 vCPUs (AMD EPYC).", "VASP, r²SCAN+rVV10 single point with band energies (24 atoms, 40 k-points, bands at 74 k-points, spin-polarised): 52 min on 32 vCPUs (Intel Xeon).", "Together these used 122 vCPU-hours."]}}], "notes_on_the_results": {"notes": ["By their coarse meshes of k-points, the list's energies can be several meV off.", "Spins are parallel out to 7.40 Å, and opposed in all of the Pu–Pu pairs at 8.01 Å and in none at 9.11 Å. The spins form alternating (010) layers, 7.7 Å apart. The pairs that Te bridges at over 140° are Pu–Te–Pu at 5.83 Å (144°), all parallel.", "This is the lowest state found from nine collinear starts. The list's distances and energies, per Pu, are from rougher runs with fewer k-points, on the structure relaxed from parallel spins. With the full k-points, and relaxed only where that promised a gain, this state lies 4.3 meV per Pu below parallel spins. Relaxing this order promised next to no gain, so its structure is the one to which the parallel start relaxed. The list leaves out further states, from +7.7 up.", "In r²SCAN+rVV10, a gap as narrow as this crystal's is often half the real one, or less."]}}